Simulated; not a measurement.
{"formula": "KLiRhF6", "space_group": "P312", "property": "relaxed structure and formation energy", "method": {"name": "r²SCAN", "program": "dft", "known_error": "On oxides and halides in our tests, it missed measured formation enthalpies by 0.07 eV per atom and volumes by 1% on average. Its competing phases and elements may have used any of our builds. Put on one zero, their energies agreed within 0.13 meV per atom in nine of ten, but about one magnetic run in fifty ended in another state."}, "notes": ["A learned potential took the relaxation's first steps, and DFT finished it. No distortion of lower symmetry was looked for, except any that an order of spins or orbitals brings, so the crystal may be unstable against one.", "The hull is built from a list of measured and predicted phases of these elements, in the same method. Most of those were relaxed by a learned potential and then loosely by DFT, which in a few left the potential's cell as it was.", "In our tests the cohesive energies of 22 transition metals missed by 0.4 eV per atom on average, and a compound carries its elements' errors in proportion.", "The formation energy is relative to bcc K, bcc Li, fcc Rh and F₂ molecules.", "Our list of phases has no other structure of this formula, so none was compared.", "The calculation leaves out spin–orbit coupling, which is strong on Rh, and can change or remove the moments, and with them the order and any gap.", "r²SCAN can choose the wrong magnetic order, or give one to a crystal that really has none."], "caution": "Some of these results are doubtful; see the notes after them.", "structure": {"cell": {"a": 5.194, "c": 5.827}, "sites": [["K", "1a", 0, 0, 0], ["Li", "1d", "1/3", "2/3", 0.5], ["Rh", "1f", "2/3", "1/3", 0.5], ["F", "6l", 0.3697, 0.0187, 0.3156]], "relaxed_in": "r²SCAN", "before_relaxation": {"source": "a calculated one from the Alexandria database", "space_group": "P312", "cell": {"a": 5.333, "c": 5.808}, "sites": [["K", "1a", 0, 0, 0], ["Li", "1d", "1/3", "2/3", 0.5], ["Rh", "1f", "2/3", "1/3", 0.5], ["F", "6l", 0.375, 0.0186, 0.312]]}}, "values": {"formation_energy_eV_per_atom": -2.417, "energy_above_hull_meV_per_atom": 24, "cohesive_energy_eV_per_atom": 3.88, "band_gap_eV": 0.38, "gap_is_direct": false, "least_direct_gap_eV": 0.48, "density_g_per_cm3": 3.21, "volume_Å3_per_atom": 15.13, "magnetic_order": "ferromagnetic", "kind_of_order_is_decided_in_this_method": false, "net_moment_μB_per_formula_unit": 1.0, "dimensions_of_bonding": 3, "is_polar": false, "nearest_neighbours_Å": {"Rh–F": 1.92, "Li–F": 2.05, "K–F": 2.63}, "neighbours": {"K": "6 F at 2.63 Å [KF₆ octahedron, angles 76 to 106°]", "Li": "6 F at 2.05 Å [LiF₆ octahedron, angles 79 to 95°]", "Rh": "6 F at 1.92 Å [RhF₆ octahedron, angles 85 to 92°]", "F": "1 Rh at 1.92 Å, 1 Li at 2.05 Å and 1 K at 2.63 Å"}, "shortest_distances_of_other_pairs_Å": {"Li–Rh": 3.0}, "lowest_mixture_of_other_formulas": [{"formula": "K2RhF6", "space_group": "P-3m1", "share_of_atoms": 0.5, "formation_energy_eV_per_atom": -2.457, "structure_is_from": "the Materials Project"}, {"formula": "Li2RhF6", "space_group": "P4_2/mnm", "share_of_atoms": 0.5, "formation_energy_eV_per_atom": -2.425, "structure_is_from": "the Materials Project"}], "energy_above_that_mixture_meV_per_atom": 24}, "notes_on_the_results": {"notes": ["Another state ties with parallel spins, which are shown by convention.", "The lowest orders that were compared lie within 1 meV per magnetic atom of each other, so in this method the crystal would order only below about 10 K, if at all, unless other pairs of spins couple more strongly.", "Through its 6 F, Li shares edges with 3 Rh. Through its 6 F, Rh shares edges with 3 Li. That count leaves out K.", "The magnetic order is undecided, since the lowest states are too close to rank with confidence.", "The band gap is indirect, from M to Γ. Both edges of the gap belong to the minority spin. The least direct gap within one spin lies at M.", "Without a U, the gap in r²SCAN of a compound with moments on an open d shell can be several times too narrow."]}, "run_times": {"relaxation_and_ground_state": ["The learned potential PET-MAD, first guess at the structure, which DFT may not use (9 atoms): 11 s on 4 vCPUs (AMD EPYC).", "r²SCAN single point, 9 runs: from 9 s (9 atoms, 150 k-points, light settings) to 37 s (9 atoms, 7×7×7 k-mesh, spin-polarised) on 4 vCPUs (Intel Xeon), summing to 3.2 min.", "r²SCAN single point, 3 runs (18 atoms, spin-polarised): from 12 s (90 k-points, light settings) to 26 s (196 k-points) on 16 vCPUs (Intel Xeon), summing to 55 s.", "r²SCAN relaxation (9 atoms, 150 k-points, spin-polarised, 6 steps): 15 s on 16 vCPUs (Intel Xeon).", "r²SCAN single point with band energies (9 atoms, 392 k-points, bands at 140 k-points, spin-polarised): 12 s on 16 vCPUs (Intel Xeon).", "r²SCAN single point with band energies (9 atoms, 392 k-points, bands at 28 k-points, spin-polarised): 33 s on 4 vCPUs (Intel Xeon).", "Together these used 38 vCPU-minutes."]}}